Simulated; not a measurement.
{"series": "Ti in conducting nitrides, on a metal's site", "what_changes": "the host", "about": "These values are gathered from the members' own records, and the series may have further members that aren't given here. A pair of members is compared in the methods that have both. The methods disagree on it if two put it in opposite orders, each by more than any stated margin, and it's otherwise too close to tell if one is within that margin. Signs are counted likewise. A percentage is null where the mean size is within the margin. Agreement between methods doesn't show that they're right.", "quantities": [{"quantity": "the solution energy from the guest's element, with the replaced atom going to its own pure element, in eV", "methods_and_checks": ["Calculated in the DFT code at 0 K, at r²SCAN's structures, which began from a learned potential's search. The other methods are single points. These solution energies haven't been checked against measurements."], "members": [{"member": "V₂N (V site)", "r²SCAN": -0.58, "PBEsol": -0.54, "RPBE": -0.52, "optB86b-vdW": -0.56}, {"member": "hexagonal VN (V site)", "r²SCAN": -0.25, "PBEsol": -0.21, "RPBE": -0.24, "optB86b-vdW": -0.27}, {"member": "ZrN (Zr site)", "r²SCAN": 0.4, "PBEsol": 0.45, "RPBE": 0.41, "optB86b-vdW": 0.44}, {"member": "Nb₂N (Nb site)", "r²SCAN": -0.77, "PBEsol": -0.73, "RPBE": -0.68, "optB86b-vdW": -0.73}, {"member": "Nb₄N₃ (Nb site)", "r²SCAN": -1.22, "PBEsol": -1.15, "RPBE": -1.12, "optB86b-vdW": -1.16}, {"member": "hexagonal NbN (Nb site)", "r²SCAN": -0.55, "PBEsol": -0.64, "RPBE": -0.56, "optB86b-vdW": -0.63}, {"member": "orthorhombic MoN (Mo site)", "note": "Its own record lists a doubt.", "r²SCAN": -2.46, "PBEsol": -2.41, "RPBE": -2.32, "optB86b-vdW": -2.42}, {"member": "tetragonal Mo₂N (Mo site)", "note": "Its own record lists a doubt.", "r²SCAN": -2.5, "PBEsol": -2.23, "RPBE": -2.25, "optB86b-vdW": -2.29}, {"member": "HfN (Hf site)", "r²SCAN": -0.05, "PBEsol": 0.07, "RPBE": -0.03}, {"member": "Ta₂N (Ta site)", "r²SCAN": -0.93, "PBEsol": -0.88, "RPBE": -0.85, "optB86b-vdW": -0.88}, {"member": "Ta₄N₅ (Ta site)", "r²SCAN": -1.54, "PBEsol": -1.26, "optB86b-vdW": -1.34}, {"member": "Ta₅N₆ (Ta site)", "note": "Its own record lists a doubt.", "r²SCAN": -1.9, "PBEsol": -1.65, "RPBE": -1.68, "optB86b-vdW": -1.71}, {"member": "ordered Ta₄N₃ (Ta site)", "note": "Its own record lists a doubt.", "r²SCAN": -1.49, "PBEsol": -1.4, "RPBE": -1.4, "optB86b-vdW": -1.43}, {"member": "ε-TaN (Ta site)", "note": "Its own record lists a doubt.", "r²SCAN": -1.47, "PBEsol": -1.39, "RPBE": -1.37, "optB86b-vdW": -1.42}, {"member": "θ-TaN (Ta site)", "r²SCAN": -0.75, "PBEsol": -0.73, "RPBE": -0.75, "optB86b-vdW": -0.76}, {"member": "NbO-type WN (W site)", "r²SCAN": -1.51, "PBEsol": -1.34, "RPBE": -1.35, "optB86b-vdW": -1.4}, {"member": "tetragonal W₂N (W site)", "note": "Its own record lists a doubt.", "r²SCAN": -2.7, "PBEsol": -2.61, "RPBE": -2.55, "optB86b-vdW": -2.59}]}, {"quantity": "the migration barrier of the guest and a vacancy as a pair, along the easiest direction, in eV"}, {"quantity": "the activation energy at a fixed concentration of vacancies, in eV"}, {"quantity": "the binding energy of the lowest pair of the guest and a vacancy, positive where they attract, in eV"}]}